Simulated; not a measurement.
{"formula": "C28H32N2Si2", "space_group": "P-1", "property": "effective masses", "method": {"name": "r²SCAN+rVV10 without spin–orbit coupling or phonons, as the bare bands' conductivity masses, averaged over each edge's carriers at 300 K", "program": "The DFT code and BoltzTraP2 26.3.1"}, "notes": ["A carrier's mass is the harmonic mean over directions.", "The distance to the next band is the least at one k-point, among the states within 0.1 eV of the edge.", "Values are capped at 50 mₑ. A heavier mass is only rough, and the interpolation's noise can make it far too light.", "Coordinates of k are in the reciprocal axes of the conventional cell.", "The remaining notes are on the crystal's structure and ground state.", "In a crystal of molecules, the gap in r²SCAN+rVV10 was typically 35 to 45% narrower than by G₀W₀ in our tests."], "caution": "Some of these results are doubtful; see the notes after them.", "structure": {"cell": {"a": 6.007, "b": 8.368, "c": 13.071, "alpha": 103.59, "beta": 99.66, "gamma": 96.27}, "sites": [["N", "2i", 0.1243, 0.1715, 0.4954], ["H", "2i", 0.0547, 0.1866, 0.5616], ["H", "2i", 0.0316, 0.9717, 0.8426], ["H", "2i", 0.125, 0.2808, 0.0489], ["H", "2i", 0.2276, 0.4493, 0.2409], ["H", "2i", 0.2413, 0.9419, 0.7633], ["H", "2i", 0.2609, 0.7086, 0.518], ["H", "2i", 0.2825, 0.8982, 0.8899], ["H", "2i", 0.2428, 0.9755, 0.3261], ["H", "2i", 0.2428, 0.6523, 0.0371], ["H", "2i", 0.2526, 0.8694, 0.0573], ["H", "2i", 0.3518, 0.2671, 0.3542], ["H", "2i", 0.2907, 0.7824, 0.1683], ["H", "2i", 0.3845, 0.5253, 0.6322], ["H", "2i", 0.3592, 0.19, 0.0974], ["H", "2i", 0.4039, 0.3977, 0.0887], ["H", "2i", 0.4272, 0.1774, 0.6673], ["Si", "2i", 0.3566, 0.2032, 0.9095], ["C", "2i", 0.0539, 0.2654, 0.4258], ["C", "2i", 0.0898, 0.5269, 0.7056], ["C", "2i", 0.1196, 0.4136, 0.2929], ["C", "2i", 0.1562, 0.6761, 0.5724], ["C", "2i", 0.1646, 0.4233, 0.7713], ["C", "2i", 0.1894, 0.3109, 0.3566], ["C", "2i", 0.2158, 0.9841, 0.8456], ["C", "2i", 0.2253, 0.5738, 0.6363], ["C", "2i", 0.2352, 0.335, 0.8278], ["C", "2i", 0.3055, 0.2745, 0.0489], ["C", "2i", 0.3137, 0.0881, 0.4965], ["C", "2i", 0.3571, 0.9881, 0.4022], ["C", "2i", 0.329, 0.7734, 0.0886], ["C", "2i", 0.4588, 0.0984, 0.5942]], "relaxed_in": "r²SCAN+rVV10", "starting_structure": "a measured one from the Crystallography Open Database"}, "values": {"electron_mass_mₑ": 2.0, "electron_masses_by_direction_mₑ": {"at 19° from [1−10]": 0.87, "at 12° from [011]": 3.4, "at 20° from [110]": 22}, "electron_density_of_states_mass_mₑ": 5.2, "effective_density_of_conduction_states_at_300_K_per_cm3": 3e+20, "conduction_bottom_at": "zone-boundary point k = (0, 0, 0.5)", "distance_to_the_next_conduction_band_eV": 0.22, "hole_mass_mₑ": 3.8, "hole_masses_by_direction_mₑ": {"at 23° from [1−10]": 1.5, "at 4° from [110]": 7.6, "normal to the ab plane": "over 50"}, "hole_density_of_states_mass_mₑ": 4.5, "effective_density_of_valence_states_at_300_K_per_cm3": 2.4e+20, "valence_top_at": "zone-boundary point k = (0, 0.5, 0)", "distance_to_the_next_valence_band_eV": 0.46}, "ground_state": {"method": "r²SCAN+rVV10", "program": "dft", "energy_above_hull_meV_per_atom": 214, "magnetic_order": "none"}, "notes_on_the_results": {"notes": ["Holes, whose edge lies at the zone-boundary point k = (0, 0.5, 0): 1.51 mₑ at 23° from [1−10], 7.56 at 4° from [110] and 600 normal to the ab plane, with a harmonic mean of 3.77. Their density-of-states mass, with all bands and valleys, is 4.45 mₑ. At the edge's own wavevector, the next band lies 0.60 eV lower. Among the states within 0.1 eV of the edge, that vertical distance falls to about 0.46 eV.", "The remaining notes are on the crystal's structure and ground state.", "Its volume ends 8% smaller than in the measured structure from which it began. The calculation leaves out thermal and zero-point expansion."], "on_the_method": {"known_error": "We have no test on crystals of molecules or on bands as narrow as its holes', whose masses depend strongly on the functional, and whose real carriers often hop as small polarons."}}, "run_times": {"this_property": ["r²SCAN+rVV10 single point with band energies, 5 runs (64 atoms, 20 k-points): from 21 s (bands at 267 k-points) to 99 s (bands at 320 k-points) on 16 vCPUs, summing to 4.6 min.", "BoltzTraP2, band interpolation and Boltzmann transport (64 atoms, 4 bands, 567 irreducible k-points): 6 s on 4 vCPUs (Intel Xeon).", "Together these used 74 vCPU-minutes."]}}